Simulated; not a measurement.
{"formula": "Cd2Si(P2O7)2", "space_group": "C2/c", "property": "refractive index and optical absorption", "method": {"name": "r²SCAN by independent particles, moved to HSE06's gap, without excitons, local fields, phonons or spin–orbit coupling", "program": "dft", "known_error": "In our tests on 54 crystals with direct gaps over 1.2 eV, it missed the refractive index measured below the gap by 3% on average, while Abbe numbers were about a quarter too high, and absorption near the edge was often only half the measured."}, "notes": ["The onsets share the error of HSE06's gap. In our tests on 19 crystals other than halides to which it gave over 6 eV, HSE06 missed the measured gap, mostly an edge of absorption, by 0.65 eV on average, and was usually too narrow.", "The remaining notes are on the crystal's structure and ground state.", "The gap in r²SCAN is typically 20 to 30% too narrow, by our tests."], "caution": "The crystal's structure or ground state is in some doubt; see the notes after the results.", "structure": {"cell": {"a": 17.321, "b": 5.171, "c": 12.545, "beta": 103.38}, "sites": [["Cd", "8f", 0.2446, 0.1561, 0.1317], ["Si", "4e", 0, 0.8588, 0.25], ["P", "8f", 0.118, 0.3543, 0.6295], ["P", "8f", 0.1314, 0.1746, 0.4139], ["O", "8f", 0.0415, 0.3237, 0.6751], ["O", "8f", 0.0636, 0.04, 0.3285], ["O", "8f", 0.089, 0.2114, 0.5139], ["O", "8f", 0.1323, 0.3663, 0.1146], ["O", "8f", 0.1476, 0.431, 0.3704], ["O", "8f", 0.1863, 0.1993, 0.6974], ["O", "8f", 0.2, 0.0086, 0.9508]], "relaxed_in": "r²SCAN", "starting_structure": "a calculated one from the Materials Project"}, "values": {"refractive_index_at_long_wavelengths": 1.6, "electronic_permittivity": 2.57, "refractive_index_at_589_nm": 1.61, "refractive_index_at_589_nm_by_polarisation": {"at 18° from c": 1.6, "at 32° from a": 1.62, "along b": 1.63}, "birefringence_at_long_wavelengths": 0.025, "birefringence_at_589_nm": 0.026, "abbe_number": 76, "onset_of_direct_absorption_at_1_per_μm_eV": 6.93, "onset_above_band_gap_eV": 0.74, "onset_of_direct_absorption_at_10_per_μm_eV": 7.93, "direct_absorption_at_589_nm_per_μm": 0, "efficiency_of_an_ideal_solar_cell_0.5_μm_thick_by_direct_absorption_percent": 0.0}, "ground_state": {"method": "r²SCAN", "program": "dft", "energy_above_hull_meV_per_atom": 4, "magnetic_order": "none"}, "notes_on_the_results": {"notes": ["Every transition is moved up by 1.21 eV, which makes the least direct gap 6.26 eV, as in HSE06. The band gap in HSE06 is 6.19 eV, and without phonons nothing is absorbed between the two.", "The transition across r²SCAN's least direct gap, at Γ, is forbidden or nearly so: its Kane energy 2|p|²/m is under 0.01 eV. The first transition at that point whose mean Kane energy is 1 eV or more lies 1.46 eV higher.", "Direct absorption that is under 1 per μm, but can still matter in a thick piece, begins at the least direct gap of 6.26 eV.", "Some polarisation reaches 1 per μm at 6.72 eV, and at 7.30 eV all of them do, a spread of 0.57 eV. The first polarisation lies along b and the last along a, 90° apart.", "Up to 13 eV, the mean ε₂, smoothed by 0.1 eV, has a peak of 3.0 at 11.4 eV.", "The remaining notes are on the crystal's structure and ground state.", "Learned potentials relaxed some other structures of this formula and put them higher, and DFT didn't calculate them, so one may still be lower."]}, "run_times": {"this_property": ["HSE06 single point with band energies (42 atoms, 15 k-points, bands at 6 k-points): 58 s on 16 vCPUs (AMD EPYC).", "r²SCAN single point with independent-particle optics (42 atoms, 36 k-points, 268 bands, k·p interpolation between the k-points): 49 s on 16 vCPUs (AMD EPYC).", "r²SCAN single point with independent-particle optics (42 atoms, 36 k-points, 1 k-point for the optics, 77 empty bands): 21 s on 16 vCPUs (AMD EPYC).", "Together these used 34 vCPU-minutes."]}}